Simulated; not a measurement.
{"formula": "ZrMn6Ge5Sb", "space_group": "P-6m2", "property": "altermagnetism and spin splitting", "method": {"name": "r²SCAN", "program": "dft", "known_error": "Its classing of a given order agreed with a second analysis for all 137 antiferromagnets in our tests, so it is as sure as the calculated order and structure."}, "notes": ["These values belong to the calculated collinear order, which may well not be the real one, and another order would have others.", "The values leave out spin–orbit coupling.", "The remaining notes are on the crystal's structure and ground state.", "r²SCAN can give a metal moments that are too large, or that the real one lacks, and can choose the wrong order."], "caution": "The crystal's structure or ground state is in some doubt; see the notes after the results.", "structure": {"cell": {"a": 5.161, "c": 8.334}, "sites": [["Zr", "1a", 0, 0, 0], ["Mn", "6n", 0.4981, 0.5019, 0.2435], ["Ge", "1c", "1/3", "2/3", 0], ["Ge", "1d", "1/3", "2/3", 0.5], ["Ge", "1e", "2/3", "1/3", 0], ["Ge", "2g", 0, 0, 0.3332], ["Sb", "1f", "2/3", "1/3", 0.5]], "relaxed_in": "r²SCAN", "starting_structure": "a calculated one, made by putting other elements into a structure from the Materials Project or the Crystallography Open Database and relaxing it with the learned potential PET-OMat"}, "values": {"is_altermagnet": false, "largest_spin_moment_within_a_sphere_μB": 2.58, "best_other_order_less_best_altermagnet_meV_per_magnetic_atom": -23}, "ground_state": {"method": "r²SCAN", "program": "dft", "energy_above_hull_meV_per_atom": 66, "magnetic_order": "antiferromagnetic", "kind_of_order_is_decided_in_this_method": false}, "notes_on_the_results": {"notes": ["In the calculated order, spins are parallel out to 2.61 Å, and opposed in all of the Mn–Mn pairs at 4.06 Å and in none at 4.28 Å. The real crystal's pattern can be another.", "It isn't an altermagnet, since a translation takes one spin's atoms to the other's, which makes the two spins' bands the same at every k-point. Of the orders that were searched, the best altermagnet lies 23 meV per Mn higher.", "The remaining notes are on the crystal's structure and ground state.", "The magnetic order is undecided, since the lowest states are too close to rank with confidence."]}}